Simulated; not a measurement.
{"formula": "Y3Ge2Si2", "space_group": "C2/m", "property": "relaxed structure and formation energy", "method": {"name": "r²SCAN", "program": "dft", "known_error": "On alloys and other crystals with few anions or none in our tests, it missed measured formation enthalpies by 0.05 eV per atom and volumes by 1.5% on average. Its competing phases and elements may have used any of our builds. Put on one zero, their energies agreed within 0.13 meV per atom in nine of ten, but about one magnetic run in fifty ended in another state."}, "notes": ["The hull is built from a list of measured and predicted phases of these elements, in the same method. Most of those were relaxed by a learned potential and then loosely by DFT, which in a few left the potential's cell as it was.", "In our tests the cohesive energies of 22 transition metals missed by 0.4 eV per atom on average, and a compound carries its elements' errors in proportion.", "The states at the Fermi level are averaged over about 0.1 eV.", "A label such as Y1 counts that element's sites, in the structure's order.", "The formation energy is relative to hcp Y (ferromagnetic in r²SCAN, unlike the real metal; the moments lower that metal by about 40 meV per Y atom), diamond Ge and diamond Si.", "Our list of phases has no other structure of this formula, so none was compared."], "values": {"formation_energy_eV_per_atom": -0.815, "energy_above_hull_meV_per_atom": 25, "cohesive_energy_eV_per_atom": 5.02, "band_gap_eV": 0.0, "states_at_fermi_level_per_eV_per_atom": 0.46, "unenhanced_sommerfeld_coefficient_mJ_per_K2_per_mol_of_atoms": 1.08, "density_g_per_cm3": 5.23, "volume_Å3_per_atom": 21.24, "magnetic_order": "none", "dimensions_of_bonding": 3, "is_polar": false, "nearest_neighbours_Å": {"Si–Si": 2.4, "Ge–Si": 2.42, "Y–Si": 2.92}, "neighbours": {"Y1": "6 Si (2 at 3.05 and 4 at 3.15 Å) and 4 Ge at 3.15 Å", "Y2": "3 Si (1 at 2.92 and 2 at 2.93 Å), 5 Ge (1 at 2.93, 2 at 2.96 and 2 at 3.18 Å) and 3 Y (1 at 3.52 and 2 at 3.66 Å)", "Ge": "1 Si at 2.42 Å, 1 Ge at 2.85 Å and 7 Y at 2.93 to 3.18 Å", "Si": "2 Si at 2.40 Å, 1 Ge at 2.42 Å and 6 Y at 2.92 to 3.15 Å"}, "lowest_mixture_of_other_formulas": [{"formula": "Y3Si5", "space_group": "P-62c", "share_of_atoms": 0.457, "formation_energy_eV_per_atom": -0.725, "structure_is_from": "our own calculations"}, {"formula": "YGe", "space_group": "Cmcm", "share_of_atoms": 0.4, "formation_energy_eV_per_atom": -0.977, "structure_is_from": "the Materials Project"}, {"formula": "Y2Ge3", "space_group": "Fmmm", "share_of_atoms": 0.143, "formation_energy_eV_per_atom": -0.826, "structure_is_from": "our own calculations"}], "energy_above_that_mixture_meV_per_atom": 25}, "structure": {"cell": {"a": 10.645, "b": 4.145, "c": 7.458, "beta": 115.37}, "sites": [["Y", "2a", 0, 0, 0], ["Y", "4i", 0.1816, 0, 0.6403], ["Ge", "4i", 0.4628, 0, 0.6625], ["Si", "4i", 0.3042, 0, 0.0731]], "relaxed_in": "r²SCAN", "before_relaxation": {"source": "a calculated one from the Alexandria database", "space_group": "C2/m", "cell": {"a": 10.665, "b": 4.13, "c": 7.469, "beta": 114.67}, "sites": [["Y", "2a", 0, 0, 0], ["Y", "4i", 0.1825, 0, 0.6421], ["Ge", "4i", 0.4618, 0, 0.6583], ["Si", "4i", 0.3062, 0, 0.0743]]}}, "notes_on_the_results": {"notes": ["DFT reaches this structure both by itself and after a learned potential has taken the relaxation's first steps. No distortion of lower symmetry was looked for, except any that an order of spins or orbitals brings, so the crystal may be unstable against one.", "No lower state came from starting with parallel or opposed spins."]}, "run_times": {"relaxation_and_ground_state": ["The learned potential PET-MAD, first guess at the structure, which DFT may not use (7 atoms): 9 s on 4 vCPUs (Intel Xeon).", "r²SCAN single point, 9 runs (7 atoms): from 7 s (240 k-points, light settings) to 25 s (240 k-points, spin-polarised, light settings) on 4 vCPUs (Intel Xeon), summing to 2.2 min.", "r²SCAN single point, 5 runs: from 9 s to 29 s (both of those: 14 atoms, 120 k-points, spin-polarised, light settings) on 16 vCPUs (Intel Xeon), summing to 79 s.", "r²SCAN relaxation (7 atoms, 240 k-points, 8 steps): 11 s on 16 vCPUs (Intel Xeon).", "r²SCAN relaxation (7 atoms, 108 k-points, 5 steps): 13 s on 4 vCPUs (Intel Xeon).", "r²SCAN single point with band energies (7 atoms, 300 k-points, bands at 424 k-points): 9 s on 16 vCPUs (Intel Xeon).", "Together these used 37 vCPU-minutes."]}}